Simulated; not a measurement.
{"material": "ScNiSi on InGaAs₂(001)", "family": "metallic compounds on III–V and II–VI semiconductors", "design": {"semiconductor": "InGaAs2", "face": "(001)", "contact": "ScNiSi"}, "name": "ScNiSi on InGaAs₂(001)", "semiconductor": "InGaAs2", "semiconductor_face": "(001)", "contact": "ScNiSi", "contact_structure": "relaxed from COD 1523283", "contact_space_group": "Pnma", "spin": "none, so any magnetic order is left out", "terminating_element": null, "segregated_element": null, "method": "Periodic cells of alternating semiconductor and contact, each with two interfaces and its own orientation of the contact, which takes the strain. The learned potential PET-MAD chose each cell's endings and arrangement. Our DFT code then relaxed all but the semiconductor's middle in r²SCAN (PAW, 480 eV). A barrier joins r²SCAN's Fermi level to the bulk's HSE06 band edges through the electrostatic potential in that middle, with spin–orbit coupling in the valence edge. It and the interface energy are means of the cell's two interfaces. The interface energy is against the bulk semiconductor and the strained contact, whose strain energy is the learned potential's, at the chemical potentials given, which are in the middle of any range that is left free, and against the pure element for any added atoms. That with no reservoir has each cell at the potentials that favour it least, of those that the two crystals allow with the difference between the two mixed elements held as given. A relaxation has settled once its forces are under 0.12 eV/Å and the next step promises under 0.03 eV, or once they are under 0.35 eV/Å and two steps have gained under 0.03 eV.", "check_against_measurements": {"summary": "This method failed its comparison with measurements on such contacts. Against 47 published barriers of cleanly laid contacts on III–V crystals, nearly all pure metals and two on an antimony-covered face, it was 0.30 eV off (root mean square), and 0.19 eV too low on average. The difference between two contacts on one crystal was 0.22 eV off, which is worse than the 0.17 eV of predicting none, though the difference between two semiconductors under one metal did beat that. These compounds, the ordered alloys and interface energies are unchecked. So these values are this method's, and aren't known to be a real contact's.", "properties": {}}, "notes": ["arsenic's chemical potential is against its layers as r²SCAN relaxed them, which lie much further apart than in grey arsenic", "every interface is clean and at 0 K; the search lets the outer 3 to 4 Å of each crystal mix, which for a reactive metal can take up most or all of the contact, as that may be only 11 Å thick", "the search is short and can miss the lowest arrangement, and the barriers have no image lowering or band bending", "the k-mesh is shifted to leave out the zone's centre, so states at a band's very edge aren't sampled; a negative barrier means that the Fermi level lies in the band, and its size is rough", "VASP supplied the band edges' small steps from the k-mesh to the true extrema, and the spin–orbit shift", "the two mixed elements' chemical potentials differ as the energies of formation of InAs and GaAs do, or as nearly as the contact allows", "InGaAs₂ is an ordered crystal, which stands for the alloy with equal parts"], "caution": "Some of these results are doubtful; see the notes after them.", "electron_barrier_eV": -0.19, "hole_barrier_eV": 0.71, "hse06_band_gap_eV": 0.52, "interface_energy_J_per_m2": 0.3, "interface_energy_with_no_reservoir_J_per_m2": 1.88, "values_are": "means over the cells", "cells_without_a_result": 0, "barrier_standard_error_eV": 0.12, "barrier_standard_error_is": "from the difference between a cell's two interfaces", "chemical_potentials_against_the_elements_eV": {"In": -0.36, "Ga": -0.49, "As": -0.36, "Sc": -0.92, "Ni": -0.92, "Si": -0.92}, "cells": [{"contact_face": "(001)", "contact_strains_percent": [4.2, -2.8], "area_angstrom2": 103.5, "formula": "As55Ga24In24Ni32Sc43Si32", "electron_barrier_eV": -0.21, "hole_barrier_eV": 0.73, "interface_energy_J_per_m2": 0.18, "rough_electron_barriers_at_the_semiconductors_upper_and_lower_faces_from_the_field_in_its_middle_eV": [0.01, -0.42], "k_mesh": [4, 2, 1], "largest_force_eV_per_angstrom": 0.107, "relaxation_settled": true, "thickest_mixed_layer_angstrom": 2.1, "contact_atoms": 107, "contact_atoms_over_3.6_angstrom_from_the_semiconductors": 72, "structure_from_the_learned_potential": {"lattice_angstrom": [[8.308, 0.0, 0.0], [0.0, 12.462, 0.0], [-1.588, -3.803, 41.022]], "species": ["Si", "Si", "Si", "Si", "Ni", "Ni", "Ni", "Ni", "Ni", "Si", "Si", "Si", "Ni", "Si", "Ni", "Ni", "Sc", "Sc", "Sc", "Sc", "Sc", "Sc", "Sc", "Sc", "As", "As", "As", "As", "As", "As", "As", "In", "Sc", "In", "In", "In", "In", "In", "As", "As", "As", "As", "As", "As", "Ga", "Ga", "Ga", "Ga", "Ga", "Ga", "As", "As", "As", "As", "As", "As", "In", "In", "In", "In", "In", "In", "As", "As", "As", "As", "As", "As", "Ga", "Ga", "Ga", "Ga", "Ga", "Ga", "As", "As", "As", "As", "As", "As", "In", "In", "In", "In", "In", "In", "As", "As", "As", "As", "As", "As", "Ga", "Ga", "Ga", "Ga", "Ga", "Ga", "As", "As", "As", "As", "As", "As", "In", "In", "In", "In", "In", "In", "As", "As", "As", "As", "As", "As", "Ga", "Ga", "Ga", "Ga", "Ga", "Sc", "Sc", "Ga", "As", "As", "As", "As", "As", "As", "Sc", "Sc", "Sc", "Sc", "Sc", "Sc", "Sc", "Sc", "Si", "Si", "Si", "Si", "Ni", "Ni", "Ni", "Ni", "Ni", "Ni", "Ni", "Ni", "Si", "Si", "Si", "Si", "Sc", "Sc", "Sc", "Sc", "Sc", "Sc", "Sc", "Sc", "Si", "Si", "Si", "Si", "Ni", "Ni", "Ni", "Ni", "Ni", "Ni", "Ni", "Ni", "Si", "Si", "Si", "Si", "Sc", "Sc", "Sc", "Sc", "Sc", "Sc", "Sc", "Sc", "Si", "Si", "Si", "Si", "Ni", "Ni", "Ni", "Ni", "Ni", "Ni", "Ni", "Ni", "Si", "Si", "Si", "Si", "Sc", "Sc", "Sc", "Sc", "Sc", "Sc", "Sc", "Sc"], "cartesian_positions_angstrom": [[4.299, 10.098, -15.944], [8.457, 10.072, -15.905], [8.465, 3.79, -15.795], [4.297, 3.79, -15.791], [4.327, 6.256, -15.766], [0.19, 6.283, -15.756], [4.302, 0.119, -15.771], [8.442, 0.115, -15.765], [2.236, 10.089, -14.773], [2.259, 6.273, -14.771], [2.217, 0.018, -14.833], [6.371, 0.038, -14.804], [6.363, 10.107, -14.766], [6.409, 6.325, -14.677], [2.228, 3.876, -14.611], [6.375, 3.874, -14.678], [4.331, 8.19, -13.967], [8.413, 8.182, -13.845], [8.45, 1.972, -13.613], [4.289, 1.98, -13.613], [8.39, 11.245, -13.278], [4.324, 11.258, -13.292], [8.53, 5.103, -13.222], [4.269, 5.126, -13.174], [2.206, 9.563, -12.412], [6.32, 9.4, -12.428], [2.223, 7.09, -12.295], [6.392, 3.728, -12.266], [2.225, 3.648, -12.077], [2.199, 0.369, -12.385], [6.35, 0.435, -12.216], [6.509, 6.676, -11.713], [4.187, 8.299, -10.66], [6.341, 11.004, -10.214], [2.09, 11.19, -10.034], [2.109, 1.824, -10.044], [6.303, 2.117, -10.121], [2.019, 5.705, -9.96], [4.397, 6.206, -8.87], [4.233, 10.338, -8.7], [7.976, 6.146, -8.916], [8.329, 10.397, -8.641], [4.221, 2.121, -8.579], [8.334, 2.111, -8.53], [0.01, -0.016, -7.235], [8.286, 4.28, -7.298], [8.292, 8.138, -7.414], [4.206, 12.488, -7.238], [4.184, 4.241, -7.262], [4.135, 8.15, -7.278], [6.258, -0.01, -5.898], [6.242, 4.168, -5.908], [6.243, 8.295, -5.972], [2.108, 12.454, -5.928], [2.074, 4.184, -5.95], [2.034, 8.299, -5.981], [6.231, 10.385, -4.323], [6.231, 2.077, -4.323], [6.231, 6.231, -4.323], [2.077, 10.385, -4.323], [2.077, 2.077, -4.323], [2.077, 6.231, -4.323], [0.0, 10.385, -2.726], [8.308, 2.077, -2.726], [8.308, 6.231, -2.726], [4.154, 10.385, -2.726], [4.154, 2.077, -2.726], [4.154, 6.231, -2.726], [0.0, 0.0, -1.363], [8.308, 4.154, -1.363], [8.308, 8.308, -1.363], [4.154, 12.462, -1.363], [4.154, 4.154, -1.363], [4.154, 8.308, -1.363], [6.231, 0.0, 0.0], [6.231, 4.154, 0.0], [6.231, 8.308, 0.0], [2.077, 12.462, 0.0], [2.077, 4.154, 0.0], [2.077, 8.308, 0.0], [6.231, 10.385, 1.597], [6.231, 2.077, 1.597], [6.231, 6.231, 1.597], [2.077, 10.385, 1.597], [2.077, 2.077, 1.597], [2.077, 6.231, 1.597], [0.0, 10.385, 3.195], [8.308, 2.077, 3.195], [8.308, 6.231, 3.195], [4.154, 10.385, 3.195], [4.154, 2.077, 3.195], [4.154, 6.231, 3.195], [0.0, 0.0, 4.557], [8.308, 4.154, 4.557], [8.308, 8.308, 4.557], [4.154, 12.462, 4.557], [4.154, 4.154, 4.557], [4.154, 8.308, 4.557], [6.218, -0.025, 5.926], [6.236, 4.103, 5.956], [6.25, 8.312, 5.91], [2.059, 12.525, 5.874], [2.078, 4.074, 5.968], [2.086, 8.376, 5.948], [2.247, 6.228, 7.411], [6.451, 6.233, 7.451], [2.091, 10.533, 7.512], [6.211, 10.35, 7.538], [6.112, 2.02, 7.574], [1.968, 1.993, 7.653], [4.402, 6.285, 9.078], [8.292, 10.49, 9.135], [4.149, 10.664, 9.149], [0.189, 6.168, 9.19], [8.118, 1.908, 9.247], [4.054, 1.734, 9.241], [0.946, 8.514, 10.15], [3.679, 8.545, 10.176], [7.666, 3.961, 10.615], [7.445, 12.349, 10.668], [3.658, 3.639, 10.674], [2.419, 6.111, 10.657], [4.492, 12.367, 11.304], [1.092, 0.034, 12.266], [4.779, 9.43, 12.391], [4.727, 6.138, 12.543], [0.564, 6.141, 12.618], [4.814, 2.428, 12.651], [0.701, 2.585, 12.711], [0.637, 8.93, 12.682], [6.984, 10.7, 13.203], [6.791, 4.332, 13.25], [2.76, 4.293, 13.344], [2.664, 10.593, 13.491], [6.707, 7.569, 13.87], [6.93, 1.27, 13.932], [2.79, 7.521, 13.97], [2.778, 1.274, 14.095], [4.848, 11.883, 14.743], [0.667, 11.912, 14.831], [4.758, 5.588, 14.899], [0.643, 5.59, 14.928], [4.792, 9.454, 14.893], [4.814, 3.184, 14.97], [0.652, 3.235, 15.006], [0.598, 9.509, 14.999], [6.895, 11.765, 15.877], [6.853, 5.574, 15.882], [2.697, 5.606, 15.95], [2.782, 11.782, 15.954], [6.846, 9.336, 16.044], [6.885, 3.103, 16.082], [2.713, 9.332, 16.08], [2.731, 3.16, 16.119], [4.818, 1.294, 16.868], [4.792, 7.544, 16.846], [0.653, 1.318, 16.883], [0.62, 7.552, 16.862], [4.803, 10.642, 17.442], [4.813, 4.398, 17.497], [0.647, 10.643, 17.458], [0.627, 4.406, 17.522], [6.883, -0.025, 18.202], [6.861, 6.22, 18.206], [2.735, -0.003, 18.232], [2.712, 6.229, 18.225], [6.863, 8.677, 18.353], [6.881, 2.424, 18.375], [2.719, 8.684, 18.364], [2.73, 2.448, 18.377], [4.814, 0.054, 19.4], [4.79, 6.31, 19.382], [0.646, 0.056, 19.395], [0.63, 6.314, 19.384], [4.79, 8.751, 19.523], [4.801, 2.497, 19.543], [0.636, 8.751, 19.524], [0.65, 2.495, 19.547], [6.867, 10.564, 20.312], [6.872, 4.318, 20.31], [2.722, 10.564, 20.319], [2.723, 4.317, 20.312], [6.866, 7.449, 20.879], [6.877, 1.201, 20.896], [2.714, 7.448, 20.882], [2.729, 1.202, 20.899], [4.801, 11.86, 21.705], [4.792, 5.62, 21.653], [0.643, 11.85, 21.687], [0.634, 5.619, 21.651], [4.788, 9.426, 21.795], [4.805, 3.178, 21.818], [0.636, 9.428, 21.796], [0.656, 3.18, 21.815], [6.882, 11.829, 22.896], [6.865, 5.577, 22.838], [2.714, 11.828, 22.893], [2.71, 5.572, 22.826], [6.866, 9.372, 22.966], [6.881, 3.102, 22.976], [2.713, 9.369, 22.967], [2.728, 3.1, 22.98], [4.807, 1.281, 23.774], [4.8, 7.534, 23.662], [0.643, 1.263, 23.717], [0.621, 7.534, 23.66], [4.792, 10.679, 24.366], [4.804, 4.43, 24.315], [0.64, 10.681, 24.372], [0.638, 4.431, 24.312]]}, "structure_relaxed_in_r2scan": {"lattice_angstrom": [[8.308, 0.0, 0.0], [0.0, 12.462, 0.0], [-1.59, -3.804, 40.989]], "species": ["Si", "Si", "Si", "Si", "Ni", "Ni", "Ni", "Ni", "Ni", "Si", "Si", "Si", "Ni", "Si", "Ni", "Ni", "Sc", "Sc", "Sc", "Sc", "Sc", "Sc", "Sc", "Sc", "As", "As", "As", "As", "As", "As", "As", "In", "Sc", "In", "In", "In", "In", "In", "As", "As", "As", "As", "As", "As", "Ga", "Ga", "Ga", "Ga", "Ga", "Ga", "As", "As", "As", "As", "As", "As", "In", "In", "In", "In", "In", "In", "As", "As", "As", "As", "As", "As", "Ga", "Ga", "Ga", "Ga", "Ga", "Ga", "As", "As", "As", "As", "As", "As", "In", "In", "In", "In", "In", "In", "As", "As", "As", "As", "As", "As", "Ga", "Ga", "Ga", "Ga", "Ga", "Ga", "As", "As", "As", "As", "As", "As", "In", "In", "In", "In", "In", "In", "As", "As", "As", "As", "As", "As", "Ga", "Ga", "Ga", "Ga", "Ga", "Sc", "Sc", "Ga", "As", "As", "As", "As", "As", "As", "Sc", "Sc", "Sc", "Sc", "Sc", "Sc", "Sc", "Sc", "Si", "Si", "Si", "Si", "Ni", "Ni", "Ni", "Ni", "Ni", "Ni", "Ni", "Ni", "Si", "Si", "Si", "Si", "Sc", "Sc", "Sc", "Sc", "Sc", "Sc", "Sc", "Sc", "Si", "Si", "Si", "Si", "Ni", "Ni", "Ni", "Ni", "Ni", "Ni", "Ni", "Ni", "Si", "Si", "Si", "Si", "Sc", "Sc", "Sc", "Sc", "Sc", "Sc", "Sc", "Sc", "Si", "Si", "Si", "Si", "Ni", "Ni", "Ni", "Ni", "Ni", "Ni", "Ni", "Ni", "Si", "Si", "Si", "Si", "Sc", "Sc", "Sc", "Sc", "Sc", "Sc", "Sc", "Sc"], "cartesian_positions_angstrom": [[4.304, 10.1, -15.936], [8.458, 10.088, -15.891], [8.472, 3.785, -15.79], [4.299, 3.801, -15.793], [4.319, 6.244, -15.8], [0.175, 6.257, -15.766], [4.32, 0.056, -15.801], [8.444, 0.059, -15.795], [2.243, 10.114, -14.77], [2.256, 6.264, -14.792], [2.226, 0.052, -14.852], [6.382, 0.059, -14.79], [6.37, 10.154, -14.772], [6.396, 6.322, -14.672], [2.238, 3.897, -14.611], [6.38, 3.937, -14.698], [4.312, 8.165, -13.996], [8.43, 8.175, -13.858], [8.441, 1.957, -13.643], [4.317, 1.97, -13.668], [8.364, 11.246, -13.239], [4.365, 11.254, -13.266], [8.563, 5.116, -13.203], [4.239, 5.139, -13.159], [2.204, 9.614, -12.394], [6.319, 9.342, -12.498], [2.209, 7.086, -12.294], [6.403, 3.801, -12.292], [2.234, 3.605, -12.064], [2.228, 0.371, -12.496], [6.348, 0.44, -12.145], [6.488, 6.653, -11.733], [4.185, 8.263, -10.757], [6.346, 10.916, -10.26], [2.068, 11.245, -9.991], [2.097, 1.752, -10.037], [6.297, 2.228, -10.162], [2.024, 5.716, -9.958], [4.409, 6.21, -8.839], [4.227, 10.318, -8.702], [7.976, 6.144, -8.882], [8.31, 10.361, -8.618], [4.222, 2.138, -8.58], [8.315, 2.125, -8.521], [-0.007, -0.023, -7.252], [8.288, 4.276, -7.285], [8.28, 8.134, -7.397], [4.216, 12.476, -7.27], [4.182, 4.239, -7.256], [4.131, 8.16, -7.283], [6.25, -0.008, -5.89], [6.24, 4.166, -5.894], [6.233, 8.295, -5.948], [2.108, 12.456, -5.937], [2.077, 4.177, -5.932], [2.034, 8.301, -5.967], [6.231, 10.385, -4.323], [6.231, 2.077, -4.323], [6.231, 6.231, -4.323], [2.077, 10.385, -4.323], [2.077, 2.077, -4.323], [2.077, 6.231, -4.323], [0.0, 10.385, -2.726], [8.308, 2.077, -2.726], [8.308, 6.231, -2.726], [4.154, 10.385, -2.726], [4.154, 2.077, -2.726], [4.154, 6.231, -2.726], [0.0, 0.0, -1.363], [8.308, 4.154, -1.363], [8.308, 8.308, -1.363], [4.154, 12.462, -1.363], [4.154, 4.154, -1.363], [4.154, 8.308, -1.363], [6.231, 0.0, 0.0], [6.231, 4.154, 0.0], [6.231, 8.308, 0.0], [2.077, 12.462, 0.0], [2.077, 4.154, 0.0], [2.077, 8.308, 0.0], [6.231, 10.385, 1.597], [6.231, 2.077, 1.597], [6.231, 6.231, 1.597], [2.077, 10.385, 1.597], [2.077, 2.077, 1.597], [2.077, 6.231, 1.597], [0.0, 10.385, 3.195], [8.308, 2.077, 3.195], [8.308, 6.231, 3.195], [4.154, 10.385, 3.195], [4.154, 2.077, 3.195], [4.154, 6.231, 3.195], [0.0, 0.0, 4.557], [8.308, 4.154, 4.557], [8.308, 8.308, 4.557], [4.154, 12.462, 4.557], [4.154, 4.154, 4.557], [4.154, 8.308, 4.557], [6.223, -0.027, 5.918], [6.24, 4.111, 5.948], [6.246, 8.308, 5.898], [2.064, 12.553, 5.87], [2.082, 4.087, 5.964], [2.084, 8.385, 5.936], [2.23, 6.244, 7.433], [6.45, 6.24, 7.474], [2.064, 10.548, 7.506], [6.198, 10.339, 7.54], [6.147, 2.022, 7.572], [2.004, 2.017, 7.681], [4.378, 6.294, 9.073], [8.281, 10.478, 9.12], [4.132, 10.688, 9.11], [0.187, 6.193, 9.202], [8.15, 1.892, 9.238], [4.109, 1.761, 9.238], [0.97, 8.545, 10.214], [3.696, 8.577, 10.187], [7.584, 3.908, 10.618], [7.436, 12.338, 10.668], [3.717, 3.651, 10.715], [2.399, 6.086, 10.674], [4.523, 12.36, 11.334], [1.045, 0.024, 12.3], [4.772, 9.455, 12.364], [4.714, 6.149, 12.544], [0.569, 6.047, 12.642], [4.823, 2.411, 12.683], [0.69, 2.536, 12.737], [0.637, 9.032, 12.683], [6.98, 10.715, 13.231], [6.798, 4.313, 13.235], [2.735, 4.271, 13.345], [2.67, 10.614, 13.513], [6.763, 7.567, 13.836], [6.921, 1.268, 14.028], [2.714, 7.521, 13.95], [2.782, 1.257, 14.127], [4.839, 11.873, 14.795], [0.656, 11.914, 14.871], [4.755, 5.601, 14.885], [0.634, 5.547, 14.939], [4.809, 9.434, 14.849], [4.799, 3.192, 14.978], [0.635, 3.175, 15.021], [0.601, 9.521, 15.006], [6.892, 11.755, 15.942], [6.832, 5.535, 15.899], [2.71, 5.566, 15.962], [2.749, 11.79, 16.009], [6.837, 9.349, 16.019], [6.872, 3.138, 16.094], [2.734, 9.349, 16.061], [2.716, 3.17, 16.121], [4.803, 1.3, 16.887], [4.785, 7.556, 16.843], [0.653, 1.324, 16.907], [0.63, 7.556, 16.843], [4.799, 10.656, 17.434], [4.796, 4.411, 17.482], [0.65, 10.646, 17.456], [0.628, 4.414, 17.506], [6.88, -0.002, 18.225], [6.857, 6.246, 18.2], [2.734, 0.008, 18.256], [2.712, 6.244, 18.229], [6.86, 8.674, 18.312], [6.868, 2.431, 18.369], [2.72, 8.67, 18.33], [2.722, 2.439, 18.379], [4.814, 0.063, 19.421], [4.792, 6.317, 19.39], [0.644, 0.069, 19.407], [0.625, 6.314, 19.389], [4.792, 8.739, 19.498], [4.796, 2.482, 19.531], [0.636, 8.731, 19.497], [0.641, 2.484, 19.536], [6.869, 10.548, 20.295], [6.868, 4.311, 20.301], [2.721, 10.547, 20.303], [2.72, 4.309, 20.306], [6.868, 7.432, 20.856], [6.873, 1.187, 20.893], [2.713, 7.432, 20.859], [2.724, 1.185, 20.893], [4.798, 11.843, 21.696], [4.794, 5.608, 21.647], [0.64, 11.831, 21.668], [0.636, 5.609, 21.642], [4.795, 9.439, 21.753], [4.798, 3.202, 21.786], [0.638, 9.434, 21.757], [0.643, 3.2, 21.782], [6.877, 11.809, 22.879], [6.871, 5.563, 22.833], [2.714, 11.81, 22.874], [2.713, 5.557, 22.817], [6.865, 9.376, 22.926], [6.876, 3.104, 22.943], [2.719, 9.375, 22.925], [2.72, 3.106, 22.939], [4.808, 1.284, 23.746], [4.801, 7.536, 23.644], [0.636, 1.258, 23.683], [0.628, 7.533, 23.648], [4.791, 10.668, 24.349], [4.804, 4.436, 24.298], [0.642, 10.681, 24.326], [0.628, 4.437, 24.295]]}}, {"contact_face": "(011)", "contact_strains_percent": [4.2, -2.8], "area_angstrom2": 103.5, "formula": "As49Ga21In24Ni32Sc41Si32", "electron_barrier_eV": -0.18, "hole_barrier_eV": 0.69, "interface_energy_J_per_m2": 0.41, "rough_electron_barriers_at_the_semiconductors_upper_and_lower_faces_from_the_field_in_its_middle_eV": [-0.06, -0.29], "depth_of_the_deepest_atom_whose_bonding_differs_from_the_bulks_angstrom": 5.9, "k_mesh": [4, 2, 1], "largest_force_eV_per_angstrom": 0.059, "relaxation_settled": true, "thickest_mixed_layer_angstrom": 1.5, "contact_atoms": 105, "contact_atoms_over_3.6_angstrom_from_the_semiconductors": 72, "structure_from_the_learned_potential": {"lattice_angstrom": [[8.308, 0.0, 0.0], [0.0, 12.462, 0.0], [-1.508, 5.14, 38.358]], "species": ["Ni", "Si", "Si", "Ni", "Si", "Si", "Ni", "Ni", "Ni", "Ni", "Ni", "Ni", "Si", "Si", "Si", "Si", "Sc", "Sc", "Sc", "Sc", "Sc", "Sc", "Sc", "Sc", "As", "As", "As", "As", "As", "As", "In", "In", "As", "In", "In", "In", "In", "As", "As", "As", "As", "As", "As", "Ga", "Ga", "Ga", "Ga", "Ga", "Ga", "As", "As", "As", "As", "As", "As", "In", "In", "In", "In", "In", "In", "As", "As", "As", "As", "As", "As", "Ga", "Ga", "Ga", "Ga", "Ga", "Ga", "As", "As", "As", "As", "As", "As", "In", "In", "In", "In", "In", "In", "As", "As", "As", "As", "As", "As", "Ga", "Ga", "Ga", "Ga", "Ga", "Ga", "As", "As", "As", "As", "As", "As", "In", "In", "In", "In", "In", "In", "As", "Sc", "Ga", "Ga", "As", "As", "As", "As", "As", "Ga", "Sc", "Sc", "Sc", "Sc", "Sc", "Sc", "Sc", "Sc", "Ni", "Ni", "Si", "Si", "Si", "Ni", "Ni", "Si", "Si", "Si", "Ni", "Ni", "Ni", "Si", "Si", "Ni", "Sc", "Sc", "Sc", "Sc", "Sc", "Sc", "Sc", "Sc", "Ni", "Ni", "Ni", "Ni", "Si", "Si", "Si", "Si", "Si", "Si", "Si", "Si", "Ni", "Ni", "Ni", "Ni", "Sc", "Sc", "Sc", "Sc", "Sc", "Sc", "Sc", "Sc", "Ni", "Ni", "Ni", "Ni", "Si", "Si", "Si", "Si", "Si", "Si", "Si", "Si", "Ni", "Ni", "Ni", "Ni", "Sc", "Sc", "Sc", "Sc", "Sc", "Sc", "Sc", "Sc"], "cartesian_positions_angstrom": [[3.977, 9.921, -15.859], [3.879, 7.436, -15.828], [3.87, 1.283, -15.803], [8.124, 10.718, -15.812], [8.033, 6.91, -15.803], [7.992, 0.683, -15.733], [4.001, 3.724, -15.656], [8.153, 4.457, -15.647], [1.781, 0.584, -14.758], [1.813, 6.712, -14.763], [5.969, 7.579, -14.762], [5.952, 1.432, -14.699], [6.084, 10.068, -14.73], [1.955, 4.343, -14.733], [6.11, 3.808, -14.72], [1.868, 10.553, -14.685], [4.069, 11.888, -13.802], [8.234, 8.732, -13.657], [8.24, 2.47, -13.531], [4.071, 5.697, -13.54], [3.762, 8.8, -13.505], [7.898, 11.786, -13.256], [7.981, 5.681, -13.274], [3.806, 2.507, -13.259], [1.851, 7.396, -12.458], [1.87, 0.63, -12.377], [5.897, 0.764, -12.356], [5.925, 7.618, -12.389], [1.875, 4.11, -12.097], [6.038, 4.115, -12.116], [2.246, 10.493, -11.537], [5.373, 10.369, -11.464], [8.061, 9.926, -11.026], [6.159, 6.088, -10.252], [2.03, 2.177, -10.228], [2.022, 6.065, -10.218], [6.167, 2.232, -10.2], [8.265, 2.115, -8.665], [8.241, 6.242, -8.678], [4.112, 6.226, -8.664], [4.104, 2.096, -8.638], [5.016, 10.402, -8.723], [7.59, 10.407, -8.616], [-0.021, 0.029, -7.305], [8.261, 4.19, -7.268], [8.26, 8.333, -7.303], [4.262, 12.418, -7.342], [4.111, 4.17, -7.249], [4.244, 8.372, -7.354], [6.26, 0.021, -5.895], [6.196, 4.155, -5.921], [6.237, 8.282, -5.894], [2.121, 12.422, -6.019], [2.032, 4.158, -5.925], [2.102, 8.353, -6.026], [6.231, 10.385, -4.323], [6.231, 2.077, -4.323], [6.231, 6.231, -4.323], [2.077, 10.385, -4.323], [2.077, 2.077, -4.323], [2.077, 6.231, -4.323], [0.0, 10.385, -2.726], [8.308, 2.077, -2.726], [8.308, 6.231, -2.726], [4.154, 10.385, -2.726], [4.154, 2.077, -2.726], [4.154, 6.231, -2.726], [0.0, 0.0, -1.363], [8.308, 4.154, -1.363], [8.308, 8.308, -1.363], [4.154, 12.462, -1.363], [4.154, 4.154, -1.363], [4.154, 8.308, -1.363], [6.231, 0.0, 0.0], [6.231, 4.154, 0.0], [6.231, 8.308, 0.0], [2.077, 12.462, 0.0], [2.077, 4.154, 0.0], [2.077, 8.308, 0.0], [6.231, 10.385, 1.597], [6.231, 2.077, 1.597], [6.231, 6.231, 1.597], [2.077, 10.385, 1.597], [2.077, 2.077, 1.597], [2.077, 6.231, 1.597], [0.0, 10.385, 3.195], [8.308, 2.077, 3.195], [8.308, 6.231, 3.195], [4.154, 10.385, 3.195], [4.154, 2.077, 3.195], [4.154, 6.231, 3.195], [0.0, 0.0, 4.557], [8.308, 4.154, 4.557], [8.308, 8.308, 4.557], [4.154, 12.462, 4.557], [4.154, 4.154, 4.557], [4.154, 8.308, 4.557], [6.254, -0.038, 6.011], [6.294, 4.179, 5.911], [6.243, 8.37, 6.047], [2.073, 12.676, 5.969], [2.05, 3.922, 5.828], [2.069, 8.476, 5.952], [1.346, 6.071, 6.978], [6.241, 2.13, 7.525], [6.492, 6.219, 7.603], [2.369, 10.817, 7.73], [2.244, 2.203, 7.866], [6.48, 10.416, 7.856], [3.817, 5.33, 8.194], [2.716, 7.988, 8.535], [4.494, 2.564, 9.53], [0.478, 6.09, 9.61], [0.409, 3.429, 9.796], [0.476, 12.322, 9.783], [4.627, 12.367, 9.842], [0.565, 8.96, 9.901], [4.696, 8.971, 10.007], [4.745, 6.522, 9.988], [2.779, 4.608, 10.792], [2.641, 10.71, 10.778], [6.886, 1.463, 10.772], [6.617, 10.723, 10.956], [6.952, 7.653, 11.145], [2.3, 1.475, 11.078], [6.489, 4.551, 11.162], [2.294, 7.637, 11.611], [4.649, 2.698, 12.016], [0.5, 3.396, 12.209], [8.645, 5.787, 12.297], [0.399, 12.037, 12.219], [4.564, 12.607, 12.226], [0.484, 9.601, 12.296], [4.632, 8.863, 12.4], [4.544, 6.314, 12.376], [2.603, 3.219, 13.234], [6.715, 2.685, 13.236], [2.502, 12.025, 13.239], [6.664, 0.224, 13.25], [2.429, 5.615, 13.377], [6.724, 8.986, 13.416], [2.571, 9.607, 13.421], [6.617, 6.457, 13.418], [0.656, 7.655, 14.397], [0.699, 1.426, 14.28], [4.862, 10.809, 14.369], [4.864, 4.514, 14.367], [4.301, 7.701, 14.733], [4.341, 1.46, 14.606], [8.437, 4.511, 14.689], [8.499, 10.766, 14.693], [6.706, 8.843, 15.73], [6.702, 2.587, 15.595], [2.553, 9.621, 15.745], [2.567, 3.433, 15.58], [2.4, 5.839, 15.688], [2.45, 12.054, 15.61], [6.557, 6.39, 15.718], [6.606, 12.622, 15.616], [0.474, 8.947, 16.837], [0.476, 2.702, 16.741], [4.629, 9.53, 16.843], [4.634, 3.248, 16.76], [4.479, 5.682, 16.812], [4.512, 11.978, 16.755], [8.638, 6.511, 16.828], [8.676, 0.278, 16.758], [2.735, 7.657, 17.827], [2.742, 1.42, 17.746], [6.897, 10.798, 17.817], [6.895, 4.547, 17.795], [6.358, 7.681, 18.167], [6.364, 1.44, 18.075], [2.188, 4.534, 18.097], [2.219, 10.773, 18.134], [0.449, 8.809, 19.164], [0.441, 2.595, 19.068], [4.595, 9.596, 19.174], [4.607, 3.396, 19.074], [4.454, 5.818, 19.121], [4.479, 12.047, 19.092], [8.609, 6.368, 19.146], [8.634, 12.636, 19.086], [2.507, 8.915, 20.325], [2.522, 2.709, 20.188], [6.654, 9.524, 20.325], [6.683, 3.25, 20.223], [6.526, 5.678, 20.281], [6.549, 11.974, 20.214], [2.379, 6.486, 20.232], [2.403, 0.276, 20.212], [4.775, 7.622, 21.22], [4.778, 1.412, 21.21], [0.613, 10.806, 21.178], [0.64, 4.554, 21.248], [8.379, 7.653, 21.589], [8.422, 1.43, 21.545], [4.236, 4.545, 21.541], [4.264, 10.772, 21.57]]}, "structure_relaxed_in_r2scan": {"lattice_angstrom": [[8.308, 0.0, 0.0], [0.0, 12.462, 0.0], [-1.562, 5.152, 38.239]], "species": ["Ni", "Si", "Si", "Ni", "Si", "Si", "Ni", "Ni", "Ni", "Ni", "Ni", "Ni", "Si", "Si", "Si", "Si", "Sc", "Sc", "Sc", "Sc", "Sc", "Sc", "Sc", "Sc", "As", "As", "As", "As", "As", "As", "In", "In", "As", "In", "In", "In", "In", "As", "As", "As", "As", "As", "As", "Ga", "Ga", "Ga", "Ga", "Ga", "Ga", "As", "As", "As", "As", "As", "As", "In", "In", "In", "In", "In", "In", "As", "As", "As", "As", "As", "As", "Ga", "Ga", "Ga", "Ga", "Ga", "Ga", "As", "As", "As", "As", "As", "As", "In", "In", "In", "In", "In", "In", "As", "As", "As", "As", "As", "As", "Ga", "Ga", "Ga", "Ga", "Ga", "Ga", "As", "As", "As", "As", "As", "As", "In", "In", "In", "In", "In", "In", "As", "Sc", "Ga", "Ga", "As", "As", "As", "As", "As", "Ga", "Sc", "Sc", "Sc", "Sc", "Sc", "Sc", "Sc", "Sc", "Ni", "Ni", "Si", "Si", "Si", "Ni", "Ni", "Si", "Si", "Si", "Ni", "Ni", "Ni", "Si", "Si", "Ni", "Sc", "Sc", "Sc", "Sc", "Sc", "Sc", "Sc", "Sc", "Ni", "Ni", "Ni", "Ni", "Si", "Si", "Si", "Si", "Si", "Si", "Si", "Si", "Ni", "Ni", "Ni", "Ni", "Sc", "Sc", "Sc", "Sc", "Sc", "Sc", "Sc", "Sc", "Ni", "Ni", "Ni", "Ni", "Si", "Si", "Si", "Si", "Si", "Si", "Si", "Si", "Ni", "Ni", "Ni", "Ni", "Sc", "Sc", "Sc", "Sc", "Sc", "Sc", "Sc", "Sc"], "cartesian_positions_angstrom": [[3.992, 9.959, -15.772], [3.916, 7.47, -15.742], [3.915, 1.294, -15.692], [8.127, 10.692, -15.733], [8.076, 6.886, -15.705], [8.046, 0.645, -15.651], [3.992, 3.73, -15.57], [8.14, 4.442, -15.556], [1.815, 0.58, -14.644], [1.877, 6.736, -14.652], [6.01, 7.6, -14.698], [6.019, 1.413, -14.598], [6.106, 10.067, -14.66], [1.955, 4.399, -14.628], [6.096, 3.747, -14.613], [1.885, 10.559, -14.648], [4.068, 11.847, -13.699], [8.236, 8.755, -13.578], [8.28, 2.448, -13.464], [4.109, 5.728, -13.463], [3.78, 8.834, -13.419], [8.002, 11.779, -13.173], [7.998, 5.709, -13.188], [3.842, 2.471, -13.163], [1.87, 7.478, -12.364], [1.978, 0.563, -12.255], [5.95, 0.681, -12.308], [5.944, 7.605, -12.33], [1.872, 4.085, -12.062], [6.047, 4.123, -12.042], [2.488, 10.533, -11.171], [5.582, 10.336, -11.434], [8.221, 9.954, -10.936], [6.191, 6.121, -10.194], [2.058, 2.154, -10.177], [2.027, 6.076, -10.201], [6.194, 2.167, -10.19], [8.282, 2.09, -8.632], [8.272, 6.244, -8.62], [4.11, 6.224, -8.636], [4.136, 2.089, -8.598], [4.156, 10.42, -8.953], [7.585, 10.381, -8.607], [0.049, -0.084, -7.35], [8.276, 4.169, -7.266], [8.3, 8.408, -7.31], [4.192, 12.349, -7.354], [4.125, 4.166, -7.246], [4.14, 8.438, -7.39], [6.257, -0.006, -5.949], [6.208, 4.155, -5.91], [6.198, 8.306, -5.946], [2.113, 12.455, -5.959], [2.045, 4.156, -5.912], [2.082, 8.322, -5.962], [6.231, 10.385, -4.323], [6.231, 2.077, -4.323], [6.231, 6.231, -4.323], [2.077, 10.385, -4.323], [2.077, 2.077, -4.323], [2.077, 6.231, -4.323], [0.0, 10.385, -2.726], [8.308, 2.077, -2.726], [8.308, 6.231, -2.726], [4.154, 10.385, -2.726], [4.154, 2.077, -2.726], [4.154, 6.231, -2.726], [0.0, 0.0, -1.363], [8.308, 4.154, -1.363], [8.308, 8.308, -1.363], [4.154, 12.462, -1.363], [4.154, 4.154, -1.363], [4.154, 8.308, -1.363], [6.231, 0.0, 0.0], [6.231, 4.154, 0.0], [6.231, 8.308, 0.0], [2.077, 12.462, 0.0], [2.077, 4.154, 0.0], [2.077, 8.308, 0.0], [6.231, 10.385, 1.597], [6.231, 2.077, 1.597], [6.231, 6.231, 1.597], [2.077, 10.385, 1.597], [2.077, 2.077, 1.597], [2.077, 6.231, 1.597], [0.0, 10.385, 3.195], [8.308, 2.077, 3.195], [8.308, 6.231, 3.195], [4.154, 10.385, 3.195], [4.154, 2.077, 3.195], [4.154, 6.231, 3.195], [0.0, 0.0, 4.557], [8.308, 4.154, 4.557], [8.308, 8.308, 4.557], [4.154, 12.462, 4.557], [4.154, 4.154, 4.557], [4.154, 8.308, 4.557], [6.245, -0.063, 5.981], [6.31, 4.214, 5.902], [6.265, 8.369, 6.038], [2.063, 12.635, 5.973], [2.049, 3.83, 5.793], [2.075, 8.43, 5.937], [1.404, 5.973, 7.012], [6.146, 2.127, 7.47], [6.529, 6.233, 7.669], [2.386, 10.741, 7.705], [2.248, 2.164, 7.917], [6.502, 10.404, 7.885], [3.898, 5.315, 8.176], [2.666, 7.935, 8.573], [4.511, 2.588, 9.553], [0.504, 6.112, 9.623], [0.396, 3.439, 9.805], [0.526, 12.391, 9.803], [4.642, 12.371, 9.888], [0.569, 8.984, 9.918], [4.676, 8.963, 10.013], [4.677, 6.538, 10.034], [2.743, 4.618, 10.763], [2.653, 10.698, 10.755], [6.939, 1.471, 10.803], [6.578, 10.732, 10.934], [6.952, 7.669, 11.145], [2.301, 1.476, 11.16], [6.495, 4.574, 11.14], [2.28, 7.622, 11.61], [4.64, 2.695, 12.056], [0.498, 3.45, 12.236], [8.625, 5.821, 12.322], [0.396, 12.006, 12.229], [4.565, 12.661, 12.259], [0.465, 9.635, 12.296], [4.627, 8.809, 12.403], [4.515, 6.312, 12.404], [2.59, 3.26, 13.261], [6.719, 2.693, 13.248], [2.496, 11.998, 13.262], [6.675, 0.266, 13.254], [2.42, 5.614, 13.407], [6.71, 9.005, 13.417], [2.562, 9.611, 13.415], [6.592, 6.491, 13.43], [0.649, 7.67, 14.402], [0.697, 1.432, 14.284], [4.855, 10.828, 14.352], [4.874, 4.528, 14.382], [4.291, 7.72, 14.737], [4.326, 1.488, 14.624], [8.428, 4.524, 14.701], [8.481, 10.763, 14.703], [6.662, 8.863, 15.731], [6.669, 2.607, 15.596], [2.511, 9.626, 15.736], [2.522, 3.435, 15.589], [2.415, 5.833, 15.697], [2.445, 12.042, 15.621], [6.57, 6.437, 15.72], [6.607, 12.649, 15.616], [0.447, 8.936, 16.842], [0.448, 2.694, 16.746], [4.598, 9.566, 16.831], [4.598, 3.284, 16.77], [4.509, 5.71, 16.801], [4.525, 11.986, 16.748], [8.668, 6.512, 16.815], [8.692, 0.29, 16.749], [2.727, 7.665, 17.827], [2.732, 1.424, 17.734], [6.884, 10.816, 17.808], [6.881, 4.576, 17.775], [6.339, 7.707, 18.164], [6.34, 1.46, 18.066], [2.17, 4.536, 18.095], [2.198, 10.78, 18.133], [0.399, 8.828, 19.158], [0.39, 2.603, 19.064], [4.557, 9.626, 19.152], [4.546, 3.407, 19.072], [4.457, 5.814, 19.094], [4.472, 12.045, 19.08], [8.61, 6.41, 19.124], [8.624, 12.661, 19.063], [2.476, 8.924, 20.309], [2.484, 2.695, 20.172], [6.624, 9.543, 20.311], [6.636, 3.293, 20.201], [6.544, 5.703, 20.255], [6.55, 11.964, 20.2], [2.385, 6.512, 20.224], [2.405, 0.285, 20.193], [4.757, 7.612, 21.198], [4.758, 1.415, 21.183], [0.596, 10.84, 21.166], [0.613, 4.583, 21.211], [8.364, 7.682, 21.587], [8.379, 1.448, 21.506], [4.206, 4.555, 21.504], [4.234, 10.767, 21.566]]}}], "notes_on_the_results": {"notes": ["in cell 1 the two interfaces together are rich in the semiconductor's anions, as the search could choose among a face's endings and add atoms; a real contact with fewer to draw on could have another barrier", "at electron barriers under 0.17 eV the Fermi level is inside r²SCAN's own conduction band, whose electrons may hold the barrier up", "in 1 of its 2 cells the two crystals have mixed, so the interface isn't abrupt: the barrier there is that of the mixed layer found, and not of the contact's own crystal and face, and the interface energy includes the heat of that reaction, as far as this thin cell and short search let it go", "the search could add or remove atoms at the chemical potentials given, as if from a reservoir, and the interface energy includes what that gained; had the two crystals been their only source, with pure elements left over or the alloy's proportions shifted, the same cells would give 1.88 J/m², or less if those elements reacted in turn", "along (001) this ordered alloy is a stack of pure planes, and the search tried only three of each face's four endings, so which parent compound's layer meets the contact, and a surplus of up to a plane, may come from that limit or from only a slight preference", "the calculated gap is 0.2 to 0.4 eV narrower than the measured one"]}, "run_times": ["structure search with the learned potential PET-MAD, 3 runs (184 to 210 atoms): 774 to 1,010 s each on 16 vCPUs (AMD EPYC).", "r²SCAN relaxation in our DFT code, 2 runs (199 to 210 atoms): 357 to 398 s each on 60 vCPUs (Intel Xeon).", "r²SCAN single point in our DFT code (210 atoms): 883 s on 60 vCPUs (AMD EPYC).", "r²SCAN single point in our DFT code (199 atoms): 189 s on 60 vCPUs (Intel Xeon)."]}